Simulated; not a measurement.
{"formula": "LaAg2Au2", "space_group": "I4/mmm", "property": "optical response and colour of a metal", "method": {"name": "r²SCAN", "program": "dft", "known_error": "In our tests on 21 metals, its reflectance near 633 nm missed the measured one by 4 percentage points in the median, but by 19 to 28 in copper, TiN and AuAl₂, and in an earlier test by 38 in VN."}, "notes": ["The spectrum is that of independent particles, without local fields or spin–orbit coupling. The free electrons' damping isn't calculated, but taken as 0.1 eV. The transitions between bands are smeared by 0.1 eV, and their lifetimes, which would smooth peaks and dips, are left out.", "A reflectance is a flat surface's at normal incidence, and the colour is that of its mirror reflection in daylight. They and ε are means over polarisations. The film is free-standing and has that mean ε, and the sunlight is AM1.5G. The sphere is far smaller than the wavelength, and a value for a range is a mean over photon energy. The dip is the lowest clear local minimum from 390 to 750 nm, and its place is only rough.", "r²SCAN puts the filled d bands of Ag and Au too high, so any transitions from them begin too low, in a true metal by some tenths of an eV. r²SCAN misplaces the f levels of La, so the transitions from or to them are unreliable.", "The lowest plasmon is taken as the first energy at which ε₁ rises through zero with an ε₂ under 2, or under 5 if that zero is sharp. The strongest peak of energy loss can lie far higher. Over 8 eV ε₁ often grazes zero, so the plasmon can be many eV wide, and another zero could have counted. Its energy hasn't been tested against measurement."], "structure": {"cell": {"a": 4.074, "c": 13.339}, "sites": [["La", "2a", 0, 0, 0], ["Ag", "4d", 0, 0.5, 0.25], ["Au", "4e", 0, 0, 0.3961]], "relaxed_in": "r²SCAN", "starting_structure": "a calculated one from the Alexandria database"}, "values": {"unscreened_plasma_energy_of_free_electrons_eV": 4.85, "least_unscreened_plasma_energy_over_polarisations_eV": 4.37, "polarisation_of_plasmon_and_onset": "along c", "lowest_plasmon_eV": 8.1, "interband_onset_eV": null, "reflectance_percent": {"450 nm": 45, "550 nm": 57, "633 nm": 58, "650 nm": 56}, "permittivity_at_633_nm": {"ε1": -4.9, "ε2": 13}, "dip_in_reflectance": {"wavelength_nm": 670, "reflectance_percent": 55}, "interband_ε2": {"0.5 eV": 92, "0.75 eV": 54, "1 eV": 34, "1.25 eV": 17, "1.5 eV": 11, "2 eV": 13, "3 eV": 6.0, "5 eV": 7.4}, "plasmonic_quality_−ε1/ε2_at_633_nm": 0.37, "colour_CIELAB": {"L*": 80, "a*": -2, "b*": 12, "C*": 12}, "sunlight_absorbed_by_an_opaque_piece_percent": 35, "daylight_through_a_10_nm_film_percent": 39, "width_of_hyperbolic_range_eV": 0.0, "absorption_of_a_small_sphere_in_water_um2_per_um3": {"400 to 700 nm": 31, "700 to 1350 nm": 5.9}, "mean_interband_ε2_from_800_to_2500_nm": 38}, "ground_state": {"method": "r²SCAN", "program": "dft", "energy_above_hull_meV_per_atom": 47, "magnetic_order": "none"}, "notes_on_the_results": {"notes": ["The free electrons' plasma energy is 4.85 eV (4.4 across c and 5.7 along c). The plasmon is given for light polarised along c, where the crystal conducts best. That polarisation's ε₁ first rises through zero at 3.22 eV, but with an ε₂ of 5.4 that is too damped to count as a plasmon. The lowest zero that is sharp, or has little loss, is the plasmon at 8.10 eV.", "Up to 8 eV, the mean ε₂ of the transitions between bands has local peaks of 13 at 2.0 eV and 8.0 at 3.9 eV. For light polarised along c, the ε₂ of the transitions between bands is already over 1 at 0.3 eV, the lowest energy that is looked at, so no onset is given. A clear window, in which it stays under 1 just above the plasmon, is looked for only where the plasmon lies under 5 eV.", "At 633 nm, by axis, ε is −3.1 + 15i across c and −8.3 + 8.6i along c. Depending on the polarisation, it reflects 54% across c and 66% along c, a contrast of 12 points.", "Between 0.5 and 5 eV, a small sphere of it in water absorbs with its most prominent peak at 3.04 eV, where its cross-section for each volume is 46 μm² per μm³ and ε is −1.1 + 5.9i for the polarisation that absorbs most. By 5 eV that cross-section has risen further, to 64. The sphere's plasmon needs ε₁ near −3.5 and a small ε₂.", "From 4.03 eV to 4.83 eV, ε₁ is negative for one polarisation and positive for another, and that is the widest of several such stretches. But to count as hyperbolic it has to be larger in size than ε₂ in both, and no such range is 0.05 eV wide. Within that stretch it comes nearest at 4.60 eV, where ε is −0.51 + 6.4i across c and 2.4 + 9.7i along c."]}, "run_times": {"this_property": ["r²SCAN single point with independent-particle optics (5 atoms, 512 k-points, 89 bands, k·p interpolation between the k-points): 35 s on 4 vCPUs (AMD EPYC)."]}}